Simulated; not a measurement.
{"formula": "Sr2MgZn3Al4", "space_group": "P-4m2", "property": "plasma frequency and Fermi velocity", "method": {"name": "r²SCAN", "program": "The DFT code and BoltzTraP2 26.3.1", "known_error": "In our tests on 28 metals, its plasma frequencies missed the measured ones by 13% in the median and were mostly too high, most of all in the magnets Fe and FeSn, at 1.7 and 2.6 times the measured."}, "notes": ["BoltzTraP2 interpolated the bands from 594 irreducible k-points. The sums over the Fermi surface are at 300 K, without spin–orbit coupling. The plasma frequency is Drude's, unscreened. All electrons are taken to have one mean free path λ, which isn't calculated. Correlations that make electrons heavier are left out."], "values": {"plasma_frequency_eV": 5.28, "rms_fermi_velocity_1e5_m_per_s": 7.59, "resistivity_times_mean_free_path_1e-16_ohm_m2": 14.0, "lowest_plasma_frequency_eV": 4.77, "highest_plasma_frequency_eV": 5.52, "resistivity_times_mean_free_path_along_best_axis_1e-16_ohm_m2": 12.5, "resistivity_times_mean_free_path_along_worst_axis_1e-16_ohm_m2": 18.0}, "structure": {"cell": {"a": 4.362, "c": 11.368}, "sites": [["Sr", "2g", 0, 0.5, 0.2577], ["Mg", "1a", 0, 0, 0], ["Zn", "1b", 0.5, 0.5, 0], ["Zn", "2g", 0, 0.5, 0.6306], ["Al", "1c", 0.5, 0.5, 0.5], ["Al", "1d", 0, 0, 0.5], ["Al", "2g", 0, 0.5, 0.8567]], "relaxed_in": "r²SCAN", "starting_structure": "a calculated one from the Alexandria database"}, "ground_state": {"method": "r²SCAN", "program": "dft", "energy_above_hull_meV_per_atom": 50, "magnetic_order": "none"}, "notes_on_the_results": {"notes": ["The plasma frequency is 5.52 eV in the ab plane and 4.77 along c, with a root mean square of 5.28. On their own k-mesh, these sums have 0.40 states per eV and atom at the Fermi level.", "The resistivity times λ is 12.5 × 10⁻¹⁶ Ω m² in the ab plane and 18.0 along c, with a harmonic mean of 14.0."]}, "run_times": {"this_property": ["r²SCAN single point with band energies (10 atoms, 196 k-points, bands at 45 k-points): 16 s on 4 vCPUs (AMD EPYC).", "r²SCAN single point with band energies, 6 runs (10 atoms, 196 k-points): from 11 s (bands at 243 k-points) to 22 s (bands at 594 k-points) on 16 vCPUs (AMD EPYC), summing to 96 s.", "BoltzTraP2, band interpolation and Boltzmann transport, 4 runs (10 atoms, 7 bands): from 6 s (45 irreducible k-points) to 10 s (594 irreducible k-points) on 4 vCPUs (Intel Xeon), summing to 32 s.", "Together these used 29 vCPU-minutes."]}}